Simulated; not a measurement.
{"formula": "CoIr2Ga4", "space_group": "R-3m", "property": "plasma frequency and Fermi velocity", "method": {"name": "r²SCAN", "program": "The DFT code and BoltzTraP2 26.3.1", "known_error": "In our tests on 28 metals, its plasma frequencies missed the measured ones by 13% in the median and were mostly too high, most of all in the magnets Fe and FeSn, at 1.7 and 2.6 times the measured."}, "notes": ["BoltzTraP2 interpolated the bands from 213 irreducible k-points. The sums over the Fermi surface are at 300 K, without spin–orbit coupling. The plasma frequency is Drude's, unscreened. All electrons are taken to have one mean free path λ, which isn't calculated. Correlations that make electrons heavier are left out.", "These are the figures of the magnetic order that is given, and can change much with that order.", "The remaining notes are on the crystal's structure and ground state.", "r²SCAN puts the magnetic metals Cr, Fe and Co too low in energy beside many of their compounds, so one that has been made can seem unstable, most of all where that element is among its competing phases.", "r²SCAN can give a metal moments that are too large, or that the real one lacks, and can choose the wrong order."], "values": {"plasma_frequency_eV": 5.28, "rms_fermi_velocity_1e5_m_per_s": 6.29, "resistivity_times_mean_free_path_1e-16_ohm_m2": 12.0, "lowest_plasma_frequency_eV": 3.51, "highest_plasma_frequency_eV": 5.97, "resistivity_times_mean_free_path_along_best_axis_1e-16_ohm_m2": 9.63, "resistivity_times_mean_free_path_along_worst_axis_1e-16_ohm_m2": 23.5, "spin_polarisation_of_current_percent": -1}, "structure": {"cell": {"a": 4.201, "c": 20.168}, "sites": [["Co", "3a", 0, 0, 0], ["Ir", "6c", 0, 0, 0.2545], ["Ga", "6c", 0, 0, 0.129], ["Ga", "6c", 0, 0, 0.3825]], "relaxed_in": "r²SCAN", "starting_structure": "a calculated one from the Alexandria database"}, "ground_state": {"method": "r²SCAN", "program": "dft", "energy_above_hull_meV_per_atom": 42, "magnetic_order": "ferromagnetic"}, "notes_on_the_results": {"notes": ["The plasma frequency is 5.97 eV in the ab plane and 3.51 along c, with a root mean square of 5.28.", "The resistivity times λ is 9.63 × 10⁻¹⁶ Ω m² in the ab plane and 23.5 along c, with a harmonic mean of 12.0.", "The mean plasma frequency is 3.71 eV for the majority spin and 3.76 eV for the minority spin, which add in squares. In these sums the two spins have 0.11 and 0.29 states per eV and atom, with root-mean-square velocities of 8.36 and 5.28 × 10⁵ m/s. With one relaxation time, the current's spin polarisation is 1%, in favour of the minority spin."]}, "run_times": {"this_property": ["r²SCAN single point with band energies, 3 runs (7 atoms, 864 k-points, spin-polarised): from 14 s (bands at 98 k-points) to 18 s (bands at 320 k-points) on 16 vCPUs (AMD EPYC), summing to 49 s.", "BoltzTraP2, band interpolation and Boltzmann transport, 2 runs (7 atoms, 11 bands): 18 s (98 irreducible k-points) and 18 s (213 irreducible k-points) on 4 vCPUs (Intel Xeon).", "Together these used 15 vCPU-minutes."]}}